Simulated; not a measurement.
{"formula": "Nb3V3Ir2", "space_group": "Pmm2", "property": "electric field gradients and quadrupole couplings", "method": {"name": "r²SCAN", "program": "dft", "known_error": "These runs use's own PAW data, which differ from the ground state's."}, "notes": ["The gradients are for atoms at rest. Vzz is the tensor's principal value of largest size. A coupling is the size of eQVzz/h, for the isotope's tabulated quadrupole moment Q (Stone, IAEA, INDC(NDS)-0833, 2021). A site's number counts its element's sites in the structure's order.", "Spin–orbit coupling is left out, which can move the gradients at and beside Ir. In our tests it moved some heavy elements' by next to nothing, and Bi's in Bi₂Se₃ by over half."], "caution": "Some of these results are doubtful; see the notes after them.", "structure": {"cell": {"a": 4.948, "b": 5.013, "c": 4.953}, "sites": [["Nb", "1a", 0, 0, 0], ["Nb", "2h", 0.5, 0.2514, 0.2605], ["V", "1a", 0, 0, 0.5054], ["V", "2f", 0.2481, 0.5, 0.7543], ["Ir", "1b", 0, 0.5, 0.2609], ["Ir", "1c", 0.5, 0, 0.7539]], "relaxed_in": "r²SCAN", "starting_structure": "a calculated one from the Open Quantum Materials Database"}, "values": {"sites": {"Nb1": {"Vzz_1e21_V_per_m2": 9.68, "asymmetry": 0.31, "isotope": "93Nb", "quadrupole_coupling_size_MHz": 74.9, "highest_NQR_line_MHz": 12.4}, "Nb2": {"Vzz_1e21_V_per_m2": 12.0, "asymmetry": 0.06, "isotope": "93Nb", "quadrupole_coupling_size_MHz": 92.9, "highest_NQR_line_MHz": 15.5}, "V1": {"Vzz_1e21_V_per_m2": -0.85, "asymmetry": 0.63, "isotope": "51V", "quadrupole_coupling_size_MHz": 1.07, "highest_NQR_line_MHz": 0.219}, "V2": {"Vzz_1e21_V_per_m2": 1.14, "asymmetry": 0.89, "isotope": "51V", "quadrupole_coupling_size_MHz": 1.43, "highest_NQR_line_MHz": 0.28}, "Ir1": {"Vzz_1e21_V_per_m2": 1.82, "asymmetry": 0.29, "Vzz_axis": "along c", "isotope": "191Ir", "quadrupole_coupling_size_MHz": 35.8, "highest_NQR_line_MHz": 18.2}, "Ir2": {"Vzz_1e21_V_per_m2": -4.15, "asymmetry": 0.17, "Vzz_axis": "along c", "isotope": "191Ir", "quadrupole_coupling_size_MHz": 81.9, "highest_NQR_line_MHz": 41.1}}}, "ground_state": {"method": "r²SCAN", "program": "dft", "energy_above_hull_meV_per_atom": 76, "magnetic_order": "none"}, "notes_on_the_results": {"notes": ["By Löwdin's projections in the DFT code, Ir1's d orbitals hold 7.83 electrons, and dxy + dx²−y² − (dxz + dyz)/2 − dz² is +0.01, with z along the axis of Vzz; Ir2's d orbitals hold 7.83 electrons, and dxy + dx²−y² − (dxz + dyz)/2 − dz² is −0.02, with z along the axis of Vzz. These counts move charge from anions to cations, so they compare only between sites with like neighbours, and to about 0.03 electron. A positive imbalance makes Vzz more positive, but uneven p orbitals, which aren't counted, often outweigh it.", "The gradient at Ir1 and Ir2 is less sure than the known error says.", "At Nb1, Nb2, V1 and V2, a coarser mesh of k-points may change the gradient by up to a quarter, or by 0.04 × 10²¹ V/m² where it is small.", "Where the asymmetry is near 1, Vzz's sign and axis say little.", "The remaining notes are on the crystal's structure and ground state.", "Another structure of this formula, one from the Materials Project in space group R32, lies 27 meV per atom below the crystal."]}, "run_times": {"this_property": ["r²SCAN single point with electric field gradients (8 atoms, 3,168 k-points): 3.7 min on 4 vCPUs (Intel Xeon).", "r²SCAN single point with electric field gradients on a coarser k-mesh as a check (8 atoms, 1,458 k-points): 2.0 min on 4 vCPUs (Intel Xeon).", "r²SCAN single point (8 atoms, 686 k-points): 62 s on 4 vCPUs (Intel Xeon).", "Together these used 27 vCPU-minutes."]}}